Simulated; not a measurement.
{"formula": "NaMnInCl6", "space_group": "P4_2nm", "property": "relaxed structure and formation energy", "method": {"name": "r²SCAN+U+rVV10 (U = 1.7 eV on Mn)", "program": "dft", "known_error": "On oxides and halides with a U in our tests, it missed measured formation enthalpies by 0.03 eV per atom and volumes by 2% on average. Its competing phases and elements may have used any of our builds. Put on one zero, their energies agreed within 0.13 meV per atom in nine of ten, but about one magnetic run in fifty ended in another state."}, "notes": ["A learned potential took the relaxation's first steps, and DFT finished it. No distortion of lower symmetry was looked for, except any that an order of spins or orbitals brings, so the crystal may be unstable against one.", "The hull is built from a list of measured and predicted phases of these elements, in the same method. Most of those were relaxed by a learned potential and then loosely by DFT, which in a few left the potential's cell as it was.", "The energies of the metals with a U, and of O₂, F₂ and Cl₂, each have a shift that is fitted to measured formation enthalpies.", "A label such as Cl1 counts that element's sites, in the structure's order.", "The formation energy is relative to bcc Na, Mn's fitted energy, fcc In and Cl₂'s fitted energy.", "Our list of phases has no other structure of this formula, so none was compared.", "Its gap is called direct or indirect in the zone of the magnetic cell, which is twice as large as the crystal's primitive cell and folds its bands.", "In our tests on five chlorides and bromides, the gap in r²SCAN with a U was up to 1.5 eV too narrow.", "r²SCAN+U+rVV10 can choose the wrong magnetic order, or give one to a crystal that really has none."], "values": {"formation_energy_eV_per_atom": -1.598, "energy_above_hull_meV_per_atom": 25, "band_gap_eV": 3.23, "gap_is_direct": false, "least_direct_gap_eV": 3.25, "density_g_per_cm3": 3.11, "volume_Å3_per_atom": 24.03, "magnetic_order": "antiferromagnetic", "kind_of_order_is_decided_in_this_method": true, "net_moment_μB_per_formula_unit": 0.0, "dimensions_of_bonding": 3, "is_polar": true, "nearest_neighbours_Å": {"In–Cl": 2.53, "Mn–Cl": 2.54, "Na–Cl": 2.69}, "neighbours": {"Na": "6 Cl (2 at 2.69 and 4 at 2.70 Å) [NaCl₆ octahedron, angles 82 to 98°]", "Mn": "6 Cl (4 at 2.54 and 2 at 2.56 Å) [MnCl₆ octahedron, angles 80 to 95°]", "In": "6 Cl (4 at 2.53 and 2 at 2.55 Å) [InCl₆ octahedron, angles 80 to 95°]", "Cl1": "1 In at 2.53 Å, 1 Mn at 2.54 Å and 1 Na at 2.70 Å", "Cl2": "1 Mn at 2.54 Å, 1 In at 2.55 Å and 1 Na at 2.69 Å", "Cl3": "1 In at 2.53 Å, 1 Mn at 2.56 Å and 1 Na at 2.70 Å"}, "shortest_distances_of_other_pairs_Å": {"Na–Mn": 3.83, "Na–In": 3.85, "Mn–In": 3.87}, "lowest_mixture_of_other_formulas": [{"formula": "Na3InCl6", "space_group": "P-31c", "share_of_atoms": 0.37, "formation_energy_eV_per_atom": -1.81, "structure_is_from": "the Materials Project"}, {"formula": "MnCl2", "space_group": "R-3m", "share_of_atoms": 0.333, "formation_energy_eV_per_atom": -1.635, "structure_is_from": "the Materials Project"}, {"formula": "InCl3", "space_group": "C2/m", "share_of_atoms": 0.296, "formation_energy_eV_per_atom": -1.377, "structure_is_by_analogy": true}], "energy_above_that_mixture_meV_per_atom": 25}, "structure": {"cell": {"a": 6.12, "c": 11.55}, "sites": [["Na", "2a", 0, 0, 0], ["Mn", "2a", 0, 0, 0.3315], ["In", "2a", 0, 0, 0.6669], ["Cl", "4c", 0.1884, 0.1884, 0.4996], ["Cl", "4c", 0.2059, 0.2059, 0.1747], ["Cl", "4c", 0.2039, 0.2039, 0.8233]], "relaxed_in": "r²SCAN+U+rVV10 (U = 1.7 eV on Mn)", "before_relaxation": {"source": "a calculated one from the Alexandria database", "space_group": "P4_2nm", "cell": {"a": 6.241, "c": 11.655}, "sites": [["Na", "2a", 0, 0, 0], ["Mn", "2a", 0, 0, 0.33], ["In", "2a", 0, 0, 0.6672], ["Cl", "4c", 0.1838, 0.1838, 0.4974], ["Cl", "4c", 0.2042, 0.2042, 0.1782], ["Cl", "4c", 0.2048, 0.2048, 0.8212]]}}, "notes_on_the_results": {"notes": ["Through its 6 Cl, Na shares edges with 1 Mn and 1 In, and corners with 4 Mn and 4 In. Through its 6 Cl, Mn shares edges with 1 Na and 1 In, and corners with 4 Na and 4 In. Through its 6 Cl, In shares edges with 1 Na and 1 Mn, and corners with 4 Na and 4 Mn.", "Occupations of the d shells' natural orbitals, out of 1 for each spin, with U = 1.7 eV on Mn: Mn, majority 1.00 × 3, 0.99 × 2 and minority 0.09 × 2, 0.02 × 3."]}, "run_times": {"relaxation_and_ground_state": ["The learned potential PET-OMat, first guess at the structure, which DFT may not use (18 atoms): 12 s on 4 vCPUs (AMD EPYC).", "r²SCAN+U+rVV10 single point, 7 runs (spin-polarised): from 18 s (18 atoms, 16 k-points, light settings) to 63 s (18 atoms, 32 k-points) on 4 vCPUs (Intel Xeon), summing to 3.7 min.", "r²SCAN+U+rVV10 single point, 8 runs (spin-polarised): from 14 s (36 atoms, 8 k-points, light settings) to 79 s (36 atoms, 64 k-points) on 16 vCPUs (Intel Xeon), summing to 4.4 min.", "r²SCAN+U+rVV10 relaxation (18 atoms, 32 k-points, spin-polarised, 5 steps): 22 s on 16 vCPUs (Intel Xeon).", "r²SCAN+U+rVV10 single point with band energies, 3 runs (36 atoms, 64 k-points, spin-polarised): from 86 s (bands at 20 k-points) to 4.1 min (bands at 63 k-points) on 16 vCPUs (Intel Xeon), summing to 8.3 min.", "Together these used 3.7 vCPU-hours."]}}